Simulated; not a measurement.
{"formula": "C12H12CuN10O6", "space_group": "P-1", "property": "band gap", "method": {"name": "HSE06, without phonons or spin–orbit coupling", "program": "dft", "known_error": "In our tests on nine magnetic oxides of copper, HSE06's gap was always wider than the measured one, by 1.4 eV on average."}, "notes": ["The least direct gap is taken within one spin.", "HSE06's band edges were sought on its k-mesh, at points where the ground state's bands lie at or near their edges, and where its own levels pointed to a narrower gap. So a place that symmetry doesn't fix is usually taken from those bands, and is only rough.", "Excitations within a partly filled d shell can absorb light far below this gap.", "Coordinates of k are in the reciprocal axes of the conventional cell.", "The remaining notes are on the crystal's structure and ground state.", "r²SCAN+rVV10 can choose the wrong magnetic order, or give one to a crystal that really has none."], "caution": "The crystal's structure or ground state is in some doubt; see the notes after the results.", "values": {"band_gap_eV": 3.86, "gap_type": "between opposite spins", "valence_top_at": "zone-boundary point k = (0.5, 0.5, 0)", "conduction_bottom_at": "zone-boundary point k = (0.5, 0, 0.5)", "least_direct_gap_eV": 3.91, "least_direct_gap_at": "near k = (0.37, 0.39, −0.33)", "sizes_of_the_largest_moments_within_atomic_spheres_μB": {"Cu": 0.73}}, "structure": {"cell": {"a": 7.113, "b": 7.863, "c": 7.891, "alpha": 85.44, "beta": 68.88, "gamma": 76.95}, "sites": [["Cu", "1a", 0, 0, 0], ["C", "2i", 0.0535, 0.2553, 0.4967], ["C", "2i", 0.1138, 0.6817, 0.5581], ["C", "2i", 0.1254, 0.7581, 0.7055], ["C", "2i", 0.1891, 0.0515, 0.2527], ["C", "2i", 0.2079, 0.1189, 0.401], ["C", "2i", 0.3128, 0.6991, 0.758], ["O", "2i", 0.1456, 0.3515, 0.8815], ["O", "2i", 0.2573, 0.0727, 0.8184], ["O", "2i", 0.4522, 0.2545, 0.6869], ["N", "2i", 0.0249, 0.1106, 0.2023], ["N", "2i", 0.2683, 0.7384, 0.9502], ["N", "2i", 0.2759, 0.612, 0.0508], ["N", "2i", 0.2804, 0.5078, 0.1577], ["N", "2i", 0.2841, 0.2313, 0.7969], ["H", "2i", 0.0621, 0.3143, 0.6124], ["H", "2i", 0.2371, 0.5755, 0.4867], ["H", "2i", 0.3063, 0.9464, 0.1719], ["H", "2i", 0.3404, 0.0627, 0.4392], ["H", "2i", 0.374, 0.5602, 0.7296], ["H", "2i", 0.4298, 0.7709, 0.6769]], "relaxed_in": "r²SCAN+rVV10", "starting_structure": "a measured one from the Crystallography Open Database"}, "ground_state": {"method": "r²SCAN+rVV10", "program": "dft", "energy_above_hull_meV_per_atom": 492, "band_gap_eV": 1.67, "magnetic_order": "ferromagnetic", "kind_of_order_is_decided_in_this_method": false}, "notes_on_the_results": {"notes": ["The valence top is in the majority spin, and the conduction bottom in the other.", "The remaining notes are on the crystal's structure and ground state.", "Its volume ends 5% smaller than in the measured structure from which it began. The calculation leaves out thermal and zero-point expansion.", "The magnetic order is undecided, since the lowest states are too close to rank with confidence. The spins lie 7.1 Å or more apart and hardly couple, so they would be paramagnetic at all but the lowest temperatures."]}, "run_times": {"this_property": ["HSE06 single point with band energies (41 atoms, 3×3×3 k-mesh, bands at 9 k-points, spin-polarised): 69 s on 16 vCPUs (AMD EPYC)."]}}